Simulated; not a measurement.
{"formula": "CeInTe2", "space_group": "R-3m", "property": "electric field gradients and quadrupole couplings", "method": {"name": "r²SCAN+rVV10", "program": "dft", "known_error": "In our tests on 74 crystals, none a known magnet or with a U, 83 quadrupole couplings lay typically 10% from the measured ones, but small ones can be far off, and in four salts with nearly degenerate d orbitals Fe's Mössbauer splittings were mostly 1.6 to 3 times too large."}, "notes": ["The gradients are for atoms at rest. Vzz is the tensor's principal value of largest size. A coupling is the size of eQVzz/h, for the isotope's tabulated quadrupole moment Q (Stone, IAEA, INDC(NDS)-0833, 2021).", "Spin–orbit coupling is left out, which can move the gradients at and beside Ce, In and Te. In our tests it moved some heavy elements' by next to nothing, and Bi's in Bi₂Se₃ by over half.", "The gradients are those of the magnetic state, whose order, uneven filling of the orbitals or slight distortion can give a site a gradient or an asymmetry that the structure's symmetry forbids. Where it makes a site's atoms differ, the largest is given. An NQR line leaves out the hyperfine field of that order, which would split it.", "The remaining notes are on the crystal's structure and ground state.", "r²SCAN leaves the 4f electron of trivalent Ce at the Fermi level, which can make an insulator a metal. A partly filled 4f shell has several states in r²SCAN, and a calculation can end in one that is up to 0.1 eV per atom above the lowest.", "Beside the open 4f shell of trivalent Ce, Eu or Yb, the gap in r²SCAN+rVV10 usually opens at the 4f levels, and was 4 to 8 times too narrow in our tests on five oxides.", "r²SCAN+rVV10 can choose the wrong magnetic order, or give one to a crystal that really has none."], "values": {"sites": {"Ce": {"Vzz_1e21_V_per_m2": null}, "In": {"Vzz_1e21_V_per_m2": -0.58, "asymmetry": 0.01, "Vzz_axis": "along c", "isotope": "115In", "quadrupole_coupling_size_MHz": 10.8, "highest_NQR_line_MHz": 1.8}, "Te": {"Vzz_1e21_V_per_m2": 4.76, "asymmetry": 0.0}}}, "structure": {"cell": {"a": 4.544, "c": 24.043}, "sites": [["Ce", "3a", 0, 0, 0], ["In", "3b", 0, 0, 0.5], ["Te", "6c", 0, 0, 0.257]], "relaxed_in": "r²SCAN+rVV10", "starting_structure": "a calculated one from the Alexandria database"}, "ground_state": {"method": "r²SCAN+rVV10", "program": "dft", "energy_above_hull_meV_per_atom": 57, "magnetic_order": "antiferromagnetic"}, "notes_on_the_results": {"notes": ["In 10²¹ V/m², Vzz comes out as +0.19 (asymmetry 0.59) at Ce. That isn't given as a value, since the f shell may be partly filled, and this calculation can't be relied on for which of its orbitals are filled.", "By Löwdin's projections, In's p orbital along the axis of Vzz holds 0.39 electrons, and the two across it 0.36 each on average. These counts move charge from anions to cations, so they compare only between sites with like neighbours, and to about 0.03 electron. In our tests an imbalance of under 0.2 electron followed the gradient poorly."]}, "run_times": {"this_property": ["r²SCAN+rVV10 single point with electric field gradients (8 atoms, 128 k-points, spin-polarised): 66 s on 16 vCPUs (Intel Xeon).", "r²SCAN+rVV10 single point (8 atoms, 128 k-points, spin-polarised): 97 s on 16 vCPUs (Intel Xeon).", "Together these used 43 vCPU-minutes."]}}